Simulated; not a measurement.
{"formula": "Tl3La2CeS6", "space_group": "C2/m", "property": "effective masses", "method": {"name": "r²SCAN+rVV10 without spin–orbit coupling or phonons, as the bare bands' conductivity masses, averaged over each edge's carriers at 300 K", "program": "Our DFT code and BoltzTraP2 26.3.1"}, "notes": ["A carrier's mass is the harmonic mean over directions.", "The distance to the next band is the least at one k-point, among the states within 0.1 eV of the edge.", "A density-of-states mass is that of one band with both spins which would hold as many carriers.", "Spin–orbit coupling on its heavy atoms can change the masses markedly.", "The moments are held in their order, which a real crystal may have lost at 300 K. Another order, even of nearly the same energy, can halve or double a heavy mass.", "Values are capped at 50 mₑ. A heavier mass is only rough, and the interpolation's noise can make it far too light.", "Coordinates of k are in the reciprocal axes of the conventional cell.", "The remaining notes are on the crystal's structure and ground state.", "r²SCAN leaves the 4f electron of trivalent Ce at the Fermi level, which can make an insulator a metal. A partly filled 4f shell has several states in r²SCAN, and a calculation can end in one that is up to 0.1 eV per atom above the lowest.", "r²SCAN+rVV10 can choose the wrong magnetic order, or give one to a crystal that really has none."], "caution": "Some of these results are doubtful; see the notes after them.", "structure": {"cell": {"a": 7.336, "b": 12.706, "c": 7.76, "beta": 108.37}, "sites": [["Tl", "2a", 0, 0, 0], ["Tl", "4g", 0, 0.3334, 0], ["La", "4h", 0, 0.1667, 0.5], ["Ce", "2d", 0, 0.5, 0.5], ["S", "4i", 0.2393, 0, 0.7084], ["S", "8j", 0.2342, 0.3349, 0.7074]], "relaxed_in": "r²SCAN+rVV10", "starting_structure": "a calculated one from the Alexandria database"}, "values": {"electron_mass_mₑ": 8.7, "electron_masses_by_direction_mₑ": {"at 4° from the normal to the bc plane": 6.3, "at 4° from c": 9.6, "along b": 12}, "electron_density_of_states_mass_mₑ": 8.0, "effective_density_of_conduction_states_at_300_K_per_cm3": 5.7e+20, "conduction_bottom_at": "zone-boundary point k = (0.5, 0.5, −0.5)", "distance_to_the_next_conduction_band_of_its_spin_eV": 0.0, "distance_to_the_conduction_bottom_of_the_other_spin_eV": 0.26, "hole_mass_mₑ": "over 50", "hole_masses_by_direction_mₑ": {"at 3° from the normal to the bc plane": "over 50", "along b": "over 50", "at 3° from c": "over 50"}, "hole_density_of_states_mass_mₑ": 20, "effective_density_of_valence_states_at_300_K_per_cm3": 2.2e+21, "valence_top_at": "zone-boundary point k = (0, 0, 0.5)", "distance_to_the_next_valence_band_of_its_spin_eV": 1.07, "distance_to_the_valence_top_of_the_other_spin_eV": 1.05}, "ground_state": {"method": "r²SCAN+rVV10", "program": "our DFT code", "energy_above_hull_meV_per_atom": 6, "magnetic_order": "ferromagnetic", "kind_of_order_is_decided_in_this_method": false}, "repeats": [{"of": "a calculation of effective masses", "report": ["Carrier masses, on the structure that our DFT code relaxed, by BoltzTraP2 on VASP's bands in r²SCAN+rVV10 without spin–orbit coupling, whose gap is 0.85 eV. They are averaged over the carriers in all of a band edge's valleys at 300 K, with one relaxation time. Below, k is in the reciprocal axes of the conventional cell. The figures below are only a guide, and don't count as a repeat, whether they agree or not.", "Electrons, whose edge lies at Γ: 2.42 mₑ along b, 2.49 at 9° from the normal to the ab plane and 2.86 at 9° from a, with a harmonic mean of 2.58. Their density-of-states mass, that of one band with both spins which would hold as many carriers as all their valleys do, is 3.75 mₑ. At the edge's own wavevector, the next band of its spin lies 0.15 eV higher. Among the states within 0.1 eV of the edge, that vertical distance falls to zero. The other spin's edge lies about 0.33 eV higher.", "Holes, whose edge lies at a point near k = (0.29, 1, 0): 6.50 mₑ along c, 8.69 normal to the bc plane and 9.08 along b, with a harmonic mean of 7.91. Their density-of-states mass, that of one band with both spins which would hold as many carriers as all their valleys do, is 5.76 mₑ. At the edge's own wavevector, the next band of its spin lies 1.74 eV lower. Among the states within 0.1 eV of the edge, that vertical distance falls to about 0.98 eV. The other spin's edge lies about 1.05 eV lower.", "The interpolation failed this tool's checks on a uniform k-mesh of 180 points, so these masses are from one of 448, with any finer points near the band edges.", "Each run chooses its own uniform k-mesh, which here has 448 points, so part of any difference from another run may be the mesh's.", "VASP's mean masses are 2.58 mₑ for electrons and 7.91 for holes. These masses aren't settled, since they fail this tool's usual checks: the interpolation misses further levels near the edges by about 12 meV; an interpolated band edge lies 109 meV from the calculated one; the electrons' and holes' interpolated slopes are too far from the calculated ones."], "run_times": {"this_calculation": ["BoltzTraP2, band interpolation and Boltzmann transport (12 atoms, 9 bands, 711 irreducible k-points): 37 s on 4 vCPUs (AMD EPYC).", "BoltzTraP2, band interpolation and Boltzmann transport (12 atoms, 9 bands, 2,314 irreducible k-points): 2.5 min on 32 vCPUs (AMD EPYC)."]}}], "notes_on_the_results": {"notes": ["Holes, whose edge lies at the zone-boundary point k = (0, 0, 0.5): 590 mₑ at 3° from the normal to the bc plane, 680 along b and 1100 at 3° from c, with a harmonic mean of 740. Their density-of-states mass, that of one band with both spins which would hold as many carriers as all their valleys do, is 19.6 mₑ. At the edge's own wavevector, the next band of its spin lies 1.07 eV lower. Among the states within 0.1 eV of the edge, that vertical distance is no smaller. The other spin's edge lies about 1.05 eV lower.", "HSE06 puts the valence top in the other spin, so the holes' masses may differ from these.", "The gap of these bands, 0.95 eV, is well under HSE06's, 2.57, so their edges may be other states than the real ones, or have other shapes.", "The conduction band may be cerium's 4f, which r²SCAN misplaces.", "The remaining notes are on the crystal's structure and ground state.", "The magnetic order is undecided, since the states that were compared may fill their orbitals differently.", "Beside the open 4f shell of trivalent Ce, the gap in r²SCAN+rVV10 usually opens at the 4f levels, and one of this size was typically a third of HSE06's in our tests."], "on_the_method": {"known_error": "We have no test on magnets or on bands as narrow as its electrons' and holes', whose masses depend strongly on the functional, and whose real carriers often hop as small polarons."}}, "run_times": {"this_property": ["Our DFT code, r²SCAN+rVV10 single point with band energies, 5 runs (12 atoms, 5×5×5 k-mesh, spin-polarised): from 54 s (bands at 81 k-points) to 2.2 min (bands at 320 k-points) on 16 vCPUs, summing to 7.0 min.", "BoltzTraP2, band interpolation and Boltzmann transport (12 atoms, 11 bands, 394 irreducible k-points): 7 s on 4 vCPUs (AMD EPYC).", "Together these used 1.9 vCPU-hours."]}}